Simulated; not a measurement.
{"formula": "C10H10N2S6Zn", "space_group": "C2/c", "property": "spin–orbit splittings at the band edges", "method": {"name": "r²SCAN with spin–orbit coupling", "program": "dft", "known_error": "In our tests on 11 semiconductors with no atom heavier than tellurium, r²SCAN's split-off energies were typically 5% under the measured ones (in Carrier and Wei, arXiv:cond-mat/0403409), while its gaps are usually too narrow, and its spin splittings have had only one test against measurement (Sakano et al., arXiv:1205.3005)."}, "notes": ["The bands, and so the gap, were made self-consistent with spin–orbit coupling, with no atom moved.", "The crystal has an inversion, which with time reversal keeps every level twofold, so no band's spins are split.", "Coordinates of k are in the reciprocal axes of the conventional cell.", "The remaining notes are on the crystal's structure and ground state.", "In a crystal of molecules, the gap in r²SCAN+rVV10 was typically 35 to 45% narrower than by G₀W₀ in our tests."], "structure": {"cell": {"a": 13.258, "b": 8.854, "c": 14.413, "beta": 112.42}, "sites": [["N", "8f", 0.0204, 0.0766, 0.3672], ["H", "8f", 0.0563, 0.3547, 0.5836], ["H", "8f", 0.1248, 0.3258, 0.0598], ["H", "8f", 0.1416, 0.1428, 0.1941], ["H", "8f", 0.1827, 0.0216, 0.4393], ["H", "8f", 0.2128, 0.1973, 0.5829], ["Zn", "4e", 0, 0.9321, 0.25], ["C", "8f", 0.0464, 0.2776, 0.5223], ["C", "8f", 0.0541, 0.2614, 0.0563], ["C", "8f", 0.064, 0.1592, 0.132], ["C", "8f", 0.1175, 0.0922, 0.4432], ["C", "8f", 0.1335, 0.1907, 0.5221], ["S", "8f", 0.0841, 0.4581, 0.2666], ["S", "8f", 0.1554, 0.3719, 0.8667], ["S", "8f", 0.1632, 0.1862, 0.784]], "relaxed_in": "r²SCAN+rVV10", "starting_structure": "a measured one from the Crystallography Open Database"}, "values": {"r²SCAN_gap_without_the_coupling_eV": 2.47, "r²SCAN_gap_with_the_coupling_eV": 2.47, "valence_top_at": "near k = (0.83, 0, −0.08)", "conduction_bottom_at": "zone-boundary point k = (0.5, 0.5, 0)", "valence_spin_splitting_meV": 0, "valence_spin_splitting_coefficient_α_eV_Å": 0, "conduction_spin_splitting_meV": 0, "conduction_spin_splitting_coefficient_α_eV_Å": 0}, "ground_state": {"method": "r²SCAN+rVV10", "program": "dft", "energy_above_hull_meV_per_atom": 187, "magnetic_order": "none"}, "notes_on_the_results": {"notes": ["Without the coupling, neither edge is a threefold level that lies clear of the other bands, so no split-off energy is given.", "The remaining notes are on the crystal's structure and ground state.", "Its volume ends 5% smaller than in the measured structure from which it began. The calculation leaves out thermal and zero-point expansion."]}, "run_times": {"this_property": ["r²SCAN single point, 2 runs (58 atoms): 8 s (15 k-points) and 11 s (63 k-points) on 16 vCPUs (AMD EPYC).", "r²SCAN single point with band energies, 2 runs (58 atoms, 15 k-points): 14 s (bands at 28 k-points) and 18 s (bands at 53 k-points) on 16 vCPUs (AMD EPYC).", "r²SCAN+SOC single point with band energies (58 atoms, 15 k-points, with a search for the band edges over many further k-points): 45 s on 16 vCPUs (Intel Xeon).", "Together these used 26 vCPU-minutes."]}}